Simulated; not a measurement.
{"formula": "CaAl2Si2O8", "space_group": "P-3c1", "property": "refractive index and optical absorption", "method": {"name": "r²SCAN by independent particles, moved to HSE06's gap, without excitons, local fields, phonons or spin–orbit coupling", "program": "dft", "known_error": "In our tests on 54 crystals with direct gaps over 1.2 eV, it missed the refractive index measured below the gap by 3% on average, while Abbe numbers were about a quarter too high, and absorption near the edge was often only half the measured."}, "notes": ["The onsets share the error of HSE06's gap. In our tests on 19 crystals other than halides to which it gave over 6 eV, HSE06 missed the measured gap, mostly an edge of absorption, by 0.65 eV on average, and was usually too narrow.", "The remaining notes are on the crystal's structure and ground state.", "The gap in r²SCAN is typically 20 to 30% too narrow, by our tests."], "values": {"refractive_index_at_long_wavelengths": 1.57, "electronic_permittivity": 2.45, "refractive_index_at_589_nm": 1.58, "birefringence_at_long_wavelengths": 0.003, "birefringence_at_589_nm": 0.004, "abbe_number": 76, "onset_of_direct_absorption_at_1_per_μm_eV": 7.44, "onset_above_band_gap_eV": 0.8, "onset_of_direct_absorption_at_10_per_μm_eV": 8.34, "direct_absorption_at_589_nm_per_μm": 0, "efficiency_of_an_ideal_solar_cell_0.5_μm_thick_by_direct_absorption_percent": 0.0}, "measured": ["Measured on CaAl2Si2O8 (anorthite, triclinic, P-1): refractive index 1.58 (at 589 nm).", "Measured on CaAl2Si2O8 (anorthite, P-1): refractive index 1.59 (at 589 nm, average index).", "Measured on CaAl2Si2O8 (anorthite, P-1): size of the birefringence 0.013 (single crystal, at 589 nm).", "Measured on CaAl2Si2O8 (anorthite, P-1): size of the birefringence 0.013 (at 589 nm, approximate value)."], "structure": {"cell": {"a": 5.111, "c": 14.725}, "sites": [["Ca", "2b", 0, 0, 0], ["Al", "4d", "1/3", "2/3", 0.1409], ["Si", "4d", "1/3", "2/3", 0.3641], ["O", "4d", "1/3", "2/3", 0.2565], ["O", "12g", 0.0135, 0.3908, 0.4034]], "relaxed_in": "r²SCAN", "starting_structure": "a calculated one from the Materials Project"}, "ground_state": {"method": "r²SCAN", "program": "dft", "energy_above_hull_meV_per_atom": 1, "magnetic_order": "none"}, "notes_on_the_results": {"notes": ["Every transition is moved up by 1.13 eV, which makes the least direct gap 6.64 eV, as in HSE06. That is also its band gap.", "The transition across r²SCAN's least direct gap, at Γ, is weak: its Kane energy 2|p|²/m is 0.16 eV, as a mean over polarisations (0.24 across c and 0.00 along c). That is summed over the 2 transitions within about 0.03 eV of the lowest. The first transition at that point whose mean Kane energy is 1 eV or more lies 1.24 eV higher.", "Direct absorption that is under 1 per μm, but can still matter in a thick piece, begins at the least direct gap of 6.64 eV.", "Some polarisation reaches 1 per μm at 7.38 eV, and at 7.90 eV all of them do, a spread of 0.52 eV. By axis, it is first reached at 7.38 eV across c and 7.90 eV along c.", "Up to 14 eV, the mean ε₂, smoothed by 0.1 eV, has a peak of 3.1 at 11.1 eV."]}, "run_times": {"this_property": ["HSE06 single point with band energies (26 atoms, 36 k-points, bands at 3 k-points): 29 s on 16 vCPUs (AMD EPYC).", "r²SCAN single point with independent-particle optics (26 atoms, 72 k-points, 161 bands, k·p interpolation between the k-points): 74 s on 4 vCPUs (AMD EPYC).", "r²SCAN single point with independent-particle optics (26 atoms, 72 k-points, 1 k-point for the optics, 62 empty bands): 19 s on 4 vCPUs (AMD EPYC).", "Together these used 14 vCPU-minutes."]}}